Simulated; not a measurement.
{"formula": "Ra2SrBi2", "space_group": "Cmc2_1", "property": "Bader charges", "method": {"name": "r²SCAN+rVV10, with Bader's analysis of the density", "program": "our DFT code", "known_error": "In our tests on over 100 crystals, our DFT code's and VASP's mean charges of an element differed by 0.01 e in the median, and by about 0.3 e at most, in perchlorates, where our DFT code's match a calculation with all the electrons."}, "notes": ["Sites are numbered by element in the order of the structure's list, and are given only where an element's atoms differ by 0.05 e or more.", "A Bader charge is not an oxidation state: in a salt it's usually smaller, and in an alloy it also counts how the atoms share the space.", "Our own script averages the atoms' charges, and gives any maximum of the density on a bond between two like atoms of a non-metal or metalloid to those atoms.", "The values leave out spin–orbit coupling.", "The remaining notes are on the crystal's structure and ground state.", "Nearly all the compounds of Ra from which the hull is built are copies of like elements' compounds, so a missing competing phase is likelier than usual.", "The ground state's two gaps alone don't show whether spin–orbit coupling has inverted the bands.", "Without spin–orbit coupling, the gap in r²SCAN+rVV10 of a compound of Pb, Bi or Po can be far wider than the real one, as it is in PbTe and Bi₂Te₃.", "With spin–orbit coupling a gap in r²SCAN+rVV10 is usually too narrow, unless the bands are inverted, so it needn't be nearer the real one than the gap without."], "structure": {"cell": {"a": 5.35, "b": 20.132, "c": 8.971}, "sites": [["Ra", "4a", 0, 0.0387, 0], ["Ra", "4a", 0, 0.2011, 0.3368], ["Sr", "4a", 0, 0.4033, 0.1532], ["Bi", "4a", 0, 0.1793, 0.7492], ["Bi", "4a", 0, 0.4382, 0.7883]], "relaxed_in": "r²SCAN+rVV10", "starting_structure": "a guess, made by putting other elements into another crystal's structure, with its cell estimated from like compounds, by learned potentials and a fit to DFT's volumes"}, "values": {"mean_charges_e": {"Ra": 1.29, "Sr": 1.31, "Bi": -1.94}, "charges_of_unlike_sites_e": {"Ra1": 1.24, "Ra2": 1.33}, "mean_basin_volumes_Å3": {"Ra": 39.6, "Sr": 23.7, "Bi": 69.3}}, "ground_state": {"method": "r²SCAN+rVV10", "program": "our DFT code", "energy_above_hull_meV_per_atom": 16, "magnetic_order": "none"}, "run_times": {"this_property": ["Our DFT code, r²SCAN+rVV10 single point with Bader charges (10 atoms, 120 k-points): 2.9 min on 4 vCPUs (Intel Xeon)."]}}